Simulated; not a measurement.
{"material": "amorphous Sb₁₉As₉Se₇₂", "nominal_atomic_percent": {"As": 9.0, "Sb": 19.0, "Se": 72.0}, "how_its_cells_were_made": "A learned potential (a NEP) cooled 6 melts of about 100 atoms (starting temperature 1200 K) at 0.7 K/ps, under 0.3 GPa, and another, PET-MAD, annealed them. VASP, in r²SCAN+rVV10 without spin, then relaxed each glass's atoms and volume at 0 K. The melts were cooled under a load, which was chosen to bring six trial glasses near their measured densities. So fast a quench leaves more disorder than a real glass has, and the composition may really crystallise or unmix.", "cell": "Number 2 of 6. One cell's values scatter about the glass's.", "atoms_in_the_cell": {"As": 9, "Sb": 19, "Se": 72}, "structure": {"method": "A learned potential's quench, last relaxed in r²SCAN+rVV10 by our DFT code.", "cubic_cell_side_angstrom": 14.48, "positions_angstrom": {"As": [[12.08, 11.79, 11.68], [12.37, 9.24, 8.06], [13.56, 8.39, 0.11], [8.62, 5.3, 12.51], [3.76, 0.56, 1.12], [11.11, 11.43, 1.18], [9.55, 11.43, 9.45], [5.06, 13.96, 10.0], [6.69, 2.27, 0.45]], "Sb": [[2.51, 12.79, 3.95], [1.23, 1.48, 6.56], [5.85, 8.79, 11.33], [8.84, 0.89, 10.01], [14.23, 2.77, 0.97], [12.88, 4.9, 11.81], [5.89, 6.3, 0.88], [12.39, 2.57, 8.37], [1.35, 14.03, 11.42], [3.75, 11.17, 13.14], [3.37, 9.24, 2.84], [1.6, 4.7, 8.84], [5.34, 4.85, 8.12], [9.18, 2.74, 6.26], [13.35, 0.21, 3.66], [0.56, 6.22, 2.7], [7.03, 5.8, 4.74], [10.52, 2.89, 0.44], [10.17, 7.44, 9.8]], "Se": [[12.73, 13.43, 9.96], [6.73, 3.41, 5.8], [10.85, 1.03, 3.74], [14.16, 3.67, 6.03], [13.27, 12.02, 3.57], [9.91, 14.15, 7.89], [10.15, 3.4, 12.3], [1.89, 5.39, 13.14], [5.64, 6.94, 6.57], [14.21, 10.79, 8.41], [2.84, 6.97, 3.96], [3.91, 6.41, 9.79], [0.37, 10.09, 13.31], [11.38, 9.35, 14.4], [13.07, 4.98, 0.48], [1.57, 8.0, 6.76], [2.43, 3.38, 2.79], [9.21, 11.77, 14.13], [9.13, 9.58, 10.94], [6.02, 9.18, 3.04], [1.68, 0.07, 14.11], [3.27, 10.6, 5.04], [3.57, 8.67, 12.63], [14.05, 6.93, 6.06], [10.02, 12.11, 4.5], [4.62, 9.52, 9.08], [1.54, 2.41, 13.49], [2.25, 6.53, 0.7], [3.3, 1.01, 10.52], [2.5, 11.81, 10.91], [6.59, 9.72, 7.81], [2.28, 1.36, 3.95], [9.3, 3.15, 8.86], [8.08, 5.98, 10.28], [7.43, 11.84, 8.26], [8.32, 0.3, 6.31], [13.72, 12.13, 13.48], [0.5, 6.59, 11.69], [8.04, 4.85, 1.34], [11.34, 7.01, 12.09], [5.34, 0.58, 13.8], [9.48, 13.77, 2.86], [10.41, 10.45, 7.43], [4.32, 12.89, 2.03], [0.74, 12.03, 2.21], [9.38, 6.45, 5.66], [10.62, 5.73, 3.73], [5.04, 5.06, 13.22], [0.45, 2.2, 9.12], [12.47, 5.06, 9.16], [6.38, 1.31, 9.17], [0.97, 8.83, 8.9], [4.46, 13.4, 7.65], [5.8, 1.79, 2.8], [13.61, 14.44, 6.26], [10.37, 13.21, 12.67], [7.4, 8.11, 14.18], [12.59, 8.74, 5.71], [12.88, 3.22, 4.17], [3.19, 3.98, 6.83], [8.69, 0.96, 0.32], [3.43, 4.15, 10.57], [14.02, 8.62, 2.46], [4.78, 3.89, 2.99], [11.91, 1.09, 10.7], [6.2, 11.23, 12.23], [6.43, 9.98, 0.86], [12.39, 1.17, 14.47], [9.58, 6.68, 1.89], [2.2, 13.53, 7.49], [6.77, 3.71, 12.36], [9.95, 10.29, 2.96]]}}, "density": {"method": "The volume that VASP's r²SCAN+rVV10 gave after the learned potential's quench.", "known_error": "It was about 4% under the measured density in 32 chalcogenide glasses and films.", "g_per_cm3": 4.74}, "thermal_conductivity": {"method": "Calculated by the harmonic theory of Allen and Feldman, in r²SCAN+rVV10 without spin, by our plane-wave PAW DFT code. That relaxed the cell's atoms again at its volume, to 0.003 eV/Å, and found its force constants by perturbation theory, at 300 eV and Γ. They were interpolated to 4×4×4 wavevectors. The long-ranged forces of the Born charges are left out in this cell, where the filled and empty levels at that k-point, which may be a defect's, lie within 0.5 eV, and the levels there are smeared by 0.05 eV. A mode's diffusivity sums its couplings to the others by the heat flux, and we gave that sum's delta function a Gaussian's standard deviation of 0.33 meV, which is four spacings of the lower half of the modes. The modes have Bose–Einstein statistics, and the structure is frozen at every temperature. Anharmonicity, the long free paths of sound waves, any electrons' heat and a film's interfaces are left out.", "known_error": "It usually reads low, and it failed its check on changes. For about 35 chalcogenide glasses and films at room temperature, it gave a median of about 0.75 of the measured value, and 0.6 to 1.15 for eight in ten. Most bulk selenides read about 0.7, as did Ge₂Sb₂Te₅, the best-measured film, while one laboratory's films and two Te-rich glasses mostly read high. It followed the changes among bulk Ge–Ga–Se glasses, but among like tellurides it did worse than assuming none. Other temperatures are unchecked, and many such glasses soften or crystallise below 600 K.", "at_300_k_w_per_m_k": 0.139, "along_x_y_and_z_at_300_k_w_per_m_k": [0.161, 0.129, 0.128], "by_temperature_w_per_m_k": {"100 K": 0.128, "150 K": 0.135, "200 K": 0.137, "250 K": 0.138, "300 K": 0.139, "400 K": 0.14, "500 K": 0.14, "600 K": 0.14}}, "run_times": ["r²SCAN+rVV10 relaxation, perturbation theory and Allen–Feldman sums in our DFT code (100 atoms): 1,105 s on 16 vCPUs (AMD EPYC)."]}